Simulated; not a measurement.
{"material": "amorphous Ta₅₈Hf₂₄Nb₁₈ oxide", "family": "optical oxide films and glasses", "design": {"base": "Ta", "second": "Hf", "second_percent": 24, "third": "Nb", "third_percent": 18, "fourth": null, "fourth_percent": 0}, "nominal_atomic_percent": {"Hf": 7.1, "Nb": 5.33, "O": 70.41, "Ta": 17.16}, "method": "One cell of this glass, which learned potentials quenched from the melt and DFT then relaxed. One cell's values scatter about the glass's. Springs kept the hot anions from pairing. So fast a quench leaves more disorder than a real glass has, and the composition may really crystallise or unmix. VASP then calculated the cells in r²SCAN+rVV10 at one k-point, without spin. A cell counts as relaxed if no force is over 0.15 eV/Å. A learned potential proposes how the ions follow a strain or a field, and directions in which it slides are pinned. That can leave one cell's modulus a fifth too high. The moduli are Voigt's averages, an upper bound. Neighbours are counted within 1.32 times the cation's usual distance to its three nearest anions, and their means are over the cations. The mean bond length averages each kind of bond's median. The formation energy is from the elements' crystals and molecules, whose runs had their own cutoff and k-meshes, with no correction. The electrons' responses are plain r²SCAN's. The spectrum is of independent electrons on a finer mesh, with the empty bands raised by HSE06's shift. Tauc's line is fitted where α is 30,000 to 200,000 per cm, and no gap is given where it ends well below the cells' lowest transitions. The index is at 633 nm, from ε∞ in a finite field, with that spectrum's dispersion.", "check_against_measurements": {"summary": "Against measurements on dense films and bulk glasses of oxides and oxynitrides, this method's mean error, and its root-mean-square error in a change, were: density 1% low and 5% (45 cases); Young's modulus 18% low and 21% (29 cases); index 1% high and 3% (34 cases); dielectric constant κ 3% low and 37% (76 cases); Tauc gap 13% low and 23% (31 cases, and 1 with no value). Over amorphous materials of all sorts, they were 1% high and 2% for 50 bond lengths, and 1% high and 13% for 53 coordination numbers. No formation energy or thermal conductivity was compared.", "properties": {"density": {"bar": "met", "least_change_taken_as_resolved": "12%"}, "Young's modulus": {"bar": "missed, with an error in a change of 21% (23% among films), against a bar of 11% and 64% for predicting no change", "least_change_taken_as_resolved": "26%"}, "refractive index": {"bar": "missed, with an error in a change of 4.1% among films, against a bar of 3.5% and 19% for predicting no change", "least_change_taken_as_resolved": "7%"}, "dielectric constant κ": {"bar": "missed, with an error in a change of 37% (45% among films), against a bar of 15% and 90% for predicting no change", "least_change_taken_as_resolved": "57%"}, "Tauc gap": {"bar": "missed, with an error in a change of 23%, against a bar of 9% and 39% for predicting no change", "least_change_taken_as_resolved": "26%"}, "mean bond length": {"bar": "missed, with an error in a change of 2.7% among films, against a bar of 2% and 22% for predicting no change", "least_change_taken_as_resolved": "4%"}, "mean coordination number": {"bar": "missed, with an error in a change of 13% (15% among films), against a bar of 10% and 69% for predicting no change", "least_change_taken_as_resolved": "17%"}}}, "atoms_in_the_cell": {"Hf": 7, "Nb": 5, "O": 69, "Ta": 17}, "density_g_per_cm3": 7.627, "youngs_modulus_gpa": 95.482, "mean_coordination": 5.931, "mean_bond_length_angstrom": 2.009, "formation_energy_ev_per_atom": -3.133, "static_dielectric_constant": 18.409, "refractive_index": 2.149, "tauc_gap_ev": 4.535, "bulk_modulus_gpa": 74.627, "shear_modulus_gpa": 37.102, "electronic_dielectric_constant": 4.429, "hse06_gap_between_levels_at_gamma_ev": 4.474, "failures": [], "structure_from_the_learned_potential": {"cubic_cell_side_angstrom": 10.928, "positions_angstrom": {"Hf": [[1.24, 3.577, 10.558], [5.156, 4.302, 4.59], [9.1, 8.885, 2.312], [7.28, 10.252, 10.036], [3.922, 5.906, 7.286], [1.871, 9.047, 2.144], [3.217, 0.324, 10.652]], "Nb": [[1.819, 0.573, 5.11], [4.991, 7.164, 10.142], [5.069, 7.5, 3.891], [2.665, 5.647, 1.721], [6.808, 5.606, 1.795]], "O": [[5.307, 0.338, 10.629], [4.264, 3.969, 6.484], [8.339, 4.671, 0.905], [3.02, 7.861, 3.606], [8.32, 7.177, 6.914], [9.867, 10.716, 1.26], [3.2, 4.685, 8.655], [2.408, 2.047, 9.655], [9.15, 4.395, 7.481], [1.384, 10.096, 0.242], [0.138, 3.806, 5.384], [3.193, 7.764, 6.391], [2.973, 10.36, 6.097], [7.274, 10.63, 5.908], [7.447, 8.817, 8.673], [5.721, 6.138, 8.378], [5.171, 9.383, 3.639], [10.863, 5.177, 10.565], [8.539, 7.854, 4.043], [4.38, 5.692, 2.668], [3.217, 1.69, 1.249], [9.232, 9.431, 6.672], [6.022, 5.757, 0.153], [10.842, 6.395, 8.064], [6.501, 6.021, 3.836], [4.069, 3.109, 3.465], [6.891, 5.193, 6.168], [5.507, 0.621, 2.421], [7.876, 1.485, 10.824], [2.923, 10.305, 8.919], [0.042, 8.712, 2.717], [10.717, 2.309, 0.188], [1.655, 5.452, 3.748], [10.12, 6.23, 5.631], [0.274, 8.847, 8.488], [1.67, 2.126, 3.874], [5.741, 8.774, 10.659], [1.57, 7.104, 1.456], [5.507, 2.938, 0.295], [8.344, 6.954, 1.633], [3.694, 9.762, 1.21], [7.421, 9.824, 1.239], [9.951, 8.061, 0.142], [8.941, 1.935, 5.236], [7.876, 1.703, 2.51], [4.135, 6.08, 5.125], [2.932, 4.539, 0.268], [5.875, 7.688, 2.124], [6.424, 3.869, 2.607], [2.028, 10.494, 3.561], [5.368, 9.557, 7.403], [1.18, 4.135, 1.779], [1.869, 5.598, 6.463], [10.037, 2.741, 2.805], [6.275, 7.817, 5.523], [3.725, 7.607, 8.716], [8.332, 6.198, 9.451], [4.684, 2.079, 8.492], [6.958, 3.649, 8.841], [8.978, 10.399, 3.715], [2.377, 1.962, 6.482], [6.512, 2.848, 4.937], [3.749, 6.972, 0.442], [6.955, 0.673, 8.624], [0.93, 3.627, 8.328], [0.759, 8.159, 5.633], [9.323, 10.49, 9.666], [8.688, 4.768, 3.992], [0.115, 0.201, 5.683]], "Ta": [[7.148, 8.979, 6.829], [3.579, 9.292, 7.524], [10.751, 9.499, 10.17], [2.036, 6.862, 5.02], [8.192, 6.339, 5.026], [5.539, 9.716, 1.771], [0.638, 3.569, 3.546], [7.459, 5.214, 7.99], [6.219, 2.082, 9.635], [8.025, 2.948, 3.884], [4.822, 2.276, 1.945], [3.099, 2.916, 7.921], [9.325, 6.072, 0.064], [0.036, 4.699, 7.065], [9.091, 0.075, 5.382], [9.294, 1.532, 1.152], [10.347, 7.812, 6.941]]}}, "structure_relaxed_by_dft": {"cubic_cell_side_angstrom": 10.867, "positions_angstrom": {"Hf": [[1.279, 3.52, 10.53], [5.153, 4.262, 4.537], [9.051, 8.801, 2.331], [7.213, 10.183, 9.978], [3.921, 5.896, 7.198], [1.853, 8.967, 2.113], [3.185, 0.31, 10.57]], "Nb": [[1.8, 0.588, 5.074], [4.903, 7.157, 10.053], [5.036, 7.454, 3.911], [2.652, 5.638, 1.74], [6.706, 5.591, 1.781]], "O": [[5.274, 0.333, 10.559], [4.265, 3.951, 6.448], [8.249, 4.616, 0.905], [2.974, 7.717, 3.48], [8.314, 7.102, 6.882], [9.864, 10.577, 1.22], [3.244, 4.694, 8.617], [2.425, 2.03, 9.585], [9.113, 4.381, 7.419], [1.396, 10.039, 0.263], [0.186, 3.784, 5.373], [3.274, 7.775, 6.202], [3.058, 10.395, 6.021], [7.219, 10.531, 5.81], [7.427, 8.727, 8.646], [5.707, 6.181, 8.294], [5.072, 9.338, 3.664], [10.791, 5.073, 10.51], [8.441, 7.849, 4.079], [4.474, 5.645, 2.601], [3.09, 1.675, 1.236], [9.165, 9.39, 6.678], [5.977, 5.781, 0.113], [10.793, 6.363, 8.066], [6.504, 5.987, 3.834], [3.97, 3.124, 3.447], [6.883, 5.173, 6.102], [5.41, 0.659, 2.428], [7.82, 1.516, 10.759], [2.856, 10.253, 8.836], [0.05, 8.524, 2.748], [10.689, 2.239, 0.184], [1.619, 5.41, 3.718], [10.183, 6.249, 5.577], [0.263, 8.833, 8.501], [1.585, 2.079, 3.788], [5.683, 8.735, 10.61], [1.492, 7.004, 1.353], [5.431, 2.93, 0.273], [8.285, 6.877, 1.686], [3.676, 9.704, 1.209], [7.381, 9.78, 1.254], [9.842, 8.012, 0.161], [8.917, 1.94, 5.191], [7.837, 1.582, 2.505], [4.062, 5.987, 5.034], [2.979, 4.501, 0.318], [5.869, 7.679, 2.152], [6.385, 3.807, 2.614], [1.956, 10.373, 3.548], [5.358, 9.525, 7.443], [1.183, 4.108, 1.762], [1.884, 5.618, 6.454], [9.934, 2.721, 2.717], [6.157, 7.755, 5.553], [3.623, 7.562, 8.609], [8.299, 6.165, 9.418], [4.661, 2.042, 8.409], [6.903, 3.663, 8.782], [9.051, 10.351, 3.7], [2.331, 2.009, 6.395], [6.484, 2.8, 4.924], [3.711, 6.979, 0.472], [6.932, 0.665, 8.559], [0.983, 3.615, 8.294], [0.817, 8.214, 5.718], [9.244, 10.481, 9.603], [8.732, 4.709, 3.961], [0.137, 0.204, 5.754]], "Ta": [[7.109, 8.913, 6.798], [3.562, 9.268, 7.438], [10.645, 9.489, 10.191], [1.966, 6.843, 4.982], [8.221, 6.263, 4.998], [5.5, 9.677, 1.797], [0.582, 3.559, 3.508], [7.426, 5.226, 7.947], [6.182, 2.08, 9.56], [7.966, 2.905, 3.817], [4.701, 2.29, 1.913], [3.093, 2.934, 7.845], [9.285, 6.006, 0.099], [0.061, 4.688, 7.044], [9.058, 0.087, 5.378], [9.246, 1.476, 1.133], [10.321, 7.821, 6.98]]}}, "run_times": ["melt and quench on the learned potential PET-MAD-S 1.6 (with VASP's single points, to correct its pressure), 6 runs (98 atoms): 7,192 to 8,158 s each on 4 vCPUs (AMD EPYC).", "r²SCAN+rVV10 relaxation in VASP, 6 runs (98 atoms): 455 to 1,775 s each on 16 vCPUs (AMD EPYC, Intel Xeon).", "r²SCAN response to a field in VASP, 4 runs (98 atoms): 1,012 to 2,975 s each on 16 vCPUs (AMD EPYC, Intel Xeon).", "r²SCAN+rVV10 force constants in VASP, 4 runs (98 atoms): 983 to 1,577 s each on 16 vCPUs (AMD EPYC).", "r²SCAN+rVV10 elastic constants in VASP, 6 runs (98 atoms): 783 to 1,620 s each on 16 vCPUs (AMD EPYC, Intel Xeon).", "HSE06 levels in VASP, 4 runs (98 atoms): 162 to 428 s each on 16 vCPUs (AMD EPYC, Intel Xeon).", "r²SCAN optical spectrum in VASP, 4 runs (98 atoms): 898 to 1,053 s each on 16 vCPUs (AMD EPYC)."]}